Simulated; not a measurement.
{"formula": "C10H8CdClN3O2", "space_group": "P-1", "property": "band gap under pressure", "method": {"name": "r²SCAN+rVV10, from cells of slightly less and more volume with the shape and atoms relaxed, at 0 K", "program": "dft", "known_error": "In our tests of r²SCAN on nine mostly stiff crystals without moments, the gap's dE/d ln V was on average 1.0 eV from the measured one and its dE/dP 7 meV per GPa, though a soft crystal's error per GPa can be many times that."}, "notes": ["Its molecules, chains or layers are only weakly bound to one another, so the modulus, and any slope per GPa, is rough.", "The remaining notes are on the crystal's structure and ground state.", "The gap in r²SCAN+rVV10 is typically 20 to 30% too narrow, by our tests."], "structure": {"cell": {"a": 7.847, "b": 8.47, "c": 9.023, "alpha": 88.19, "beta": 75.82, "gamma": 70.32}, "sites": [["Cd", "2i", 0.0569, 0.303, 0.3754], ["C", "2i", 0.0629, 0.2761, 0.0224], ["C", "2i", 0.0916, 0.7772, 0.8968], ["C", "2i", 0.1116, 0.2773, 0.8635], ["C", "2i", 0.2139, 0.8344, 0.9524], ["C", "2i", 0.2431, 0.0111, 0.4802], ["C", "2i", 0.2633, 0.3249, 0.7933], ["C", "2i", 0.3024, 0.3692, 0.0404], ["C", "2i", 0.3309, 0.8672, 0.8231], ["C", "2i", 0.3527, 0.849, 0.5417], ["C", "2i", 0.362, 0.3708, 0.8827], ["O", "2i", 0.0968, 0.111, 0.5654], ["O", "2i", 0.3108, 0.0371, 0.344], ["N", "2i", 0.1328, 0.7751, 0.7437], ["N", "2i", 0.1569, 0.323, 0.1091], ["N", "2i", 0.2783, 0.829, 0.701], ["H", "2i", 0.0346, 0.2395, 0.7953], ["H", "2i", 0.2162, 0.8519, 0.0698], ["H", "2i", 0.3017, 0.3289, 0.6699], ["H", "2i", 0.3568, 0.7424, 0.4741], ["H", "2i", 0.3715, 0.4067, 0.1164], ["H", "2i", 0.4458, 0.9143, 0.8064], ["H", "2i", 0.4816, 0.4081, 0.831], ["H", "2i", 0.4956, 0.8457, 0.5284], ["Cl", "2i", 0.2373, 0.4932, 0.424]], "relaxed_in": "r²SCAN+rVV10", "starting_structure": "a measured one from the Crystallography Open Database"}, "values": {"gap_slope_with_pressure_meV_per_GPa": -122, "gap_slope_with_log_volume_eV": 1.27, "least_direct_gap_slope_with_log_volume_eV": 1.07, "hydrostatic_bulk_modulus_GPa": 10.4}, "ground_state": {"method": "r²SCAN+rVV10", "program": "dft", "energy_above_hull_meV_per_atom": 212, "band_gap_eV": 3.02, "magnetic_order": "none"}, "notes_on_the_results": {"notes": ["With 2% less and more volume (steps of 0.02 in ln V), and the shape and atoms relaxed, the pressure changes by +0.21 and −0.21 GPa, which is a bulk modulus of 10.4 GPa. Each 1% of volume changes a by 0.07%, b by 0.89% and c by 0.20%, and the angles too.", "The r²SCAN+rVV10 gap changes by −23 meV when squeezed and by +28 meV when stretched, so dE/d ln V is 1.27 eV and dE/dP is −122.0 meV per GPa.", "The least direct gap changes by −21 meV when squeezed and by +22 meV when stretched, so its dE/d ln V is 1.07 eV and its dE/dP is −103.0 meV per GPa."]}, "run_times": {"this_property": ["r²SCAN+rVV10 relaxation in a fixed cell, 11 runs (50 atoms, 80 k-points): from 28 s (1 step) to 3.1 min (12 steps) on 16 vCPUs, summing to 18 min.", "r²SCAN+rVV10 single point with band energies, 3 runs (50 atoms, 18 k-points, bands at 65 k-points): 18 to 28 s each on 16 vCPUs (AMD EPYC), summing to 66 s.", "Together these used 5.1 vCPU-hours."]}}